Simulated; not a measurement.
{"reaction": "Fe(dmap)2 + H2O → Fe(OH)(dmap) + Hdmap", "what": "Exchange of dmap in bis(1-dimethylamino-2-propoxo)iron with H2O, in the gas", "ligands": {"dmap": "1-dimethylamino-2-propoxo", "OH": "hydroxo"}, "about": "Each species is calculated as one uncharged molecule in vacuum, in its lowest form found, whatever its form in a real solid, liquid or vapour. Molecules are chosen to fill series, and some have never been made.", "series": ["Exchange of dmap in M(dmap)2 with H2O, in the gas", "Exchange of X in FeX2 with H2O, in the gas"], "method": {"program": "The DFT code, in Gaussian basis sets, with all electrons and scalar relativity (X2C).", "structures": "Shapes, conformers and spins were searched with the learned potential OrbMol-v2. The lowest few of each spin were then relaxed in PBE0-D3(BJ), which also gave the harmonic vibrations. That used x2c-TZVPPall on C and H, and the energies' basis on other atoms.", "energies": "Single points on those structures, each with a search for lower electronic states, in x2c-TZVPPall (quadruple zeta from K on) with added diffuse functions, and with no counterpoise correction. Open shells are unrestricted, and so is a singlet where that lowers it. Each species has the spin that is lowest in ωB97M-V, which is the main method. ωB97M(2) is a double hybrid. Its second-order term can fail badly for a partly filled d shell, above all in the first row.", "thermal_terms": "An ideal gas at 1 bar, of rigid rotors with PBE0-D3(BJ)'s unscaled harmonic vibrations. The entropy of modes under about 100 cm⁻¹ is damped by Grimme's formula. Only one conformer counts, so entropies and free energies of floppy molecules are rough. All the methods share these terms, and the spin–orbit shift.", "charges_and_bond_orders": "Intrinsic charges and spin populations come from the DFT code's own form of intrinsic atomic orbitals, and bond orders are Wiberg–Mayer indices in similar orbitals.", "spin_orbit_coupling": "Only degenerate radicals' first-order lowering is counted, from their PBE0 orbitals, or for a free atom from the DFT code's built-in PBE atom."}, "check_against_measurements": "This reaction counts as unchecked, as the check had too few cases like it. On 30 measured exchange enthalpies (nearly all the mean, per ligand, of replacing all of a centre's halides, methyls or hydrides with HF or water), ωB97M-V is off by a mean of 5 kJ/mol (11%), and passes the marks that were set beforehand.", "check_of_the_search": "Of 139 random reactions that were searched again, with 2.5 times the effort and other random starts, 0 of 263 species and 2 of 32 saddles came out over 4 kJ/mol lower. The largest fall in a barrier was 41 kJ/mol (13%). The reaction enthalpies moved by a mean of 0.1 kJ/mol (0.04%). That leaves out 1 whose repeat hadn't ended.", "doubts": ["Some of these results are doubtful; see the notes after them."], "products_less_reactants": {"enthalpy_at_298_K_kJ_per_mol": {"ωB97M-V": 59.8, "PBE0-D3(BJ)": 55.5, "r²SCAN-D4": 57.0, "ωB97M(2)": 62.2}, "agreement": "The 4 values agree on its sign. They span 7 kJ/mol, or 11% of ωB97M-V's.", "its_parts_kJ_per_mol": {"ωB97M-V electronic energy": 58.3, "spin–orbit shift": 0.0, "PBE0-D3(BJ) zero-point energy": 4.7, "heating to 298 K": -3.3}, "PBE0-D3(BJ)_entropy_at_298_K_J_per_mol_K": 63, "ωB97M-V_Gibbs_energy_at_1_bar_kJ_per_mol": {"298 K": 41, "500 K": 27, "700 K": 13}, "D3(BJ)_dispersion's_part_of_PBE0's_value_kJ_per_mol": 20.1}, "barrier": {"path": "One step, in the reactant's spin, in which one molecule of the co-reactant binds to the centre, and passes a hydrogen to the leaving ligand's donor atom. No other mechanism was searched, and one may be faster. Any complex of the two reactants isn't calculated here. Where a Lewis acid meets a base such as NH3 or H2O, the barrier from their complex can be higher by 100 kJ/mol or more.", "search": "It's the lowest found in 24 tries with the learned potential OrbMol-v2, refined in PBE0-D3(BJ). Only the potential's own saddle, which lies close by, was followed downhill to both sides.", "check_against_measurements": "This kind of step is unchecked, as the check had no such case. A check on 9 measured activation energies (of β-hydride elimination from alkyls of B, Al and Ga, and of the decay of SiH4, Si2H6 and GeH4) missed its marks, as only 5 gave a saddle in PBE0. With ωB97M-V added for such saddles, 9 of the same cases give one, and ωB97M-V is off by a mean of 10 kJ/mol (6.3%), and most on Si2H6, whose saddle lies under its products. Its changes between like molecules are 83% off, and too few are clear for a verdict.", "notes": ["The saddle lies below the separate reactants, which first bind to each other.", "In enthalpy the saddle lies below the separate products, so parting those takes more than this barrier."], "from_the_separate_reactants_to_the_saddle_without_tunnelling": {"enthalpy_at_298_K_kJ_per_mol": {"ωB97M-V": -31.6, "PBE0-D3(BJ)": -30.3, "r²SCAN-D4": -27.9, "ωB97M(2)": -26.7}, "agreement": "The 4 values agree on its sign. They span 5 kJ/mol, or 15% of ωB97M-V's.", "its_parts_kJ_per_mol": {"ωB97M-V electronic energy": -26.5, "spin–orbit shift": 0.0, "PBE0-D3(BJ) zero-point energy": 0.7, "heating to 298 K": -5.8}, "PBE0-D3(BJ)_entropy_at_298_K_J_per_mol_K": -159, "ωB97M-V_Gibbs_energy_at_1_bar_kJ_per_mol": {"298 K": 16, "500 K": 48, "700 K": 80}, "D3(BJ)_dispersion's_part_of_PBE0's_value_kJ_per_mol": -8.2}, "saddle_in_PBE0-D3(BJ)": {"imaginary_wavenumber_cm⁻¹": 777, "breaking": [{"bond": "O–H", "length_Å": 1.208, "order": 0.43}, {"bond": "Fe–O", "length_Å": 2.128, "order": 0.21}], "forming": [{"bond": "O–H", "length_Å": 1.213, "order": 0.42}, {"bond": "Fe–O", "length_Å": 2.113, "order": 0.23}], "moving_hydrogen's_intrinsic_charge_e": 0.35, "centre's_intrinsic_charge_e": 1.3, "atoms_Å": "Fe 0.000 0.000 0.000; O -1.226 -0.249 -1.411; C -1.008 0.380 -2.622; C -2.311 0.848 -3.246; C -0.064 1.571 -2.441; N 1.068 1.222 -1.583; C 1.996 0.316 -2.247; C 1.774 2.405 -1.126; H -0.538 -0.322 -3.336; H -2.814 1.547 -2.574; H -2.147 1.340 -4.209; H -2.971 -0.006 -3.403; H -0.617 2.368 -1.935; H 0.281 1.961 -3.412; H 2.457 0.787 -3.128; H 1.472 -0.583 -2.570; H 2.776 0.024 -1.544; H 1.079 3.075 -0.618; H 2.560 2.114 -0.427; H 2.236 2.954 -1.960; O 1.753 -0.620 1.036; C 1.555 -1.786 1.792; C 2.566 -1.886 2.918; C 0.135 -1.819 2.355; N -0.872 -1.582 1.319; C -2.130 -1.129 1.897; C -1.096 -2.768 0.502; H 1.696 -2.649 1.127; H 3.578 -1.867 2.512; H 2.439 -2.809 3.489; H 2.457 -1.040 3.600; H -0.055 -2.770 2.873; H 0.043 -1.013 3.088; H -2.837 -0.925 1.092; H -2.564 -1.884 2.568; H -1.958 -0.210 2.456; H -1.760 -2.512 -0.322; H -0.153 -3.115 0.079; H -1.533 -3.582 1.097; O 0.401 1.174 1.710; H 1.278 0.353 1.582; H 0.720 2.072 1.638"}}, "rates": {"method": "Transition-state theory for this one path, with no tunnelling or recrossing, for a free precursor molecule in 100 Pa of the co-reactant. It's capped where the step or its reverse would outrun the collisions of hard spheres 5 Å across. Where the two bind by over about 90 kJ/mol, most of the precursor can be held as their complex, and reacts more slowly than this. It's the forward rate alone, in the high-pressure limit, so a small molecule at a reactor's pressure can be far slower, and a surface far faster. The rates aren't checked against measurements, and an error of 10 kJ/mol changes one 8-fold at 300 °C. The methods share their entropies, whose error can be tenfold too, and isn't in the spread.", "200 °C": {"log10_of_the_rate_per_s": {"ωB97M-V": 3.5, "PBE0-D3(BJ)": 4.0, "r²SCAN-D4": 3.8, "ωB97M(2)": 3.2}, "spread_across_methods_in_powers_of_ten": 0.7, "in_ωB97M-V": {"set_by": "the products' parting", "ΔH_kJ_per_mol": 59, "log10_of_the_prefactor_of_exp(−ΔH/RT)_per_s": 10.0}}, "300 °C": {"log10_of_the_rate_per_s": {"ωB97M-V": 4.6, "PBE0-D3(BJ)": 4.5, "r²SCAN-D4": 4.3, "ωB97M(2)": 4.2}, "spread_across_methods_in_powers_of_ten": 0.4, "in_ωB97M-V": {"set_by": "the saddle", "ΔH_kJ_per_mol": -31, "log10_of_the_prefactor_of_exp(−ΔH/RT)_per_s": 1.8}}, "400 °C": {"log10_of_the_rate_per_s": {"ωB97M-V": 4.3, "PBE0-D3(BJ)": 4.2, "r²SCAN-D4": 4.0, "ωB97M(2)": 3.9}, "spread_across_methods_in_powers_of_ten": 0.4, "in_ωB97M-V": {"set_by": "the saddle", "ΔH_kJ_per_mol": -30, "log10_of_the_prefactor_of_exp(−ΔH/RT)_per_s": 1.9}}}, "species": [{"species": "Fe(dmap)2", "name": "bis(1-dimethylamino-2-propoxo)iron", "formula": "C10H24FeN2O2", "spin": "quintet", "⟨S²⟩_in_ωB97M-V": 6.015, "spins_tried": ["singlet", "triplet", "quintet"], "electronic_energies_of_other_low_spins_over_this_one_kJ_per_mol": {"triplet": {"ωB97M-V": 13.4, "PBE0-D3(BJ)": 34.5, "r²SCAN-D4": 5.3, "ωB97M(2)": -18.0}, "broken-symmetry singlet (a mixture of spins, with ⟨S²⟩ = 0.89 in ωB97M-V)": {"ωB97M-V": 65.4, "PBE0-D3(BJ)": 82.6, "r²SCAN-D4": 42.5, "ωB97M(2)": 26.9}}, "starts_relaxed": {"by the learned potential": 74, "by DFT, until clearly higher": 5}, "in_PBE0-D3(BJ)": {"bonds_to_the_centre": [{"ligand": "dmap", "count": 2, "binds": "by 2 of its 2 possible donor atoms", "distances_Å": {"Fe–O": 1.872, "Fe–N": 2.219}, "sum_of_those_bonds'_orders": 0.68, "ligand's_intrinsic_charge_e": -0.62}], "angles_degrees": {"N–Fe–N": [122], "N–Fe–O": [83, 104], "O–Fe–O": [166]}, "centre's_charge_e": {"intrinsic": 1.24, "Bader": 1.32}, "centre's_intrinsic_spin_population": 3.68, "dipole_moment_D": 2.97, "highest_filled_level_eV": -5.03, "orbital_gap_eV": 4.71, "zero_point_energy_kJ_per_mol": 904.0, "entropy_at_298_K_J_per_mol_K": 589, "strongest_harmonic_infrared_bands_[cm⁻¹,km/mol]": [[636, 189], [967, 122], [1176, 213], [2906, 172], [2995, 306]], "atoms_Å": "Fe 0.000 0.000 0.000; O -1.399 1.187 0.372; C -2.686 0.777 0.078; C -3.563 1.953 -0.312; C -2.668 -0.253 -1.056; N -1.627 -1.259 -0.832; C -1.283 -1.975 -2.048; C -1.996 -2.203 0.216; H -3.150 0.303 0.964; H -3.590 2.678 0.502; H -3.150 2.450 -1.194; H -4.588 1.641 -0.533; H -3.652 -0.728 -1.192; H -2.414 0.271 -1.982; H -0.999 -1.264 -2.825; H -0.434 -2.630 -1.851; H -2.124 -2.579 -2.418; H -2.225 -1.667 1.137; H -1.158 -2.874 0.405; H -2.874 -2.797 -0.071; O 1.458 -1.171 0.086; C 2.625 -0.793 -0.551; C 3.386 -2.000 -1.069; C 2.311 0.156 -1.712; N 1.352 1.184 -1.302; C 0.705 1.818 -2.438; C 1.966 2.195 -0.449; H 3.294 -0.263 0.153; H 2.768 -2.554 -1.780; H 4.318 -1.713 -1.563; H 3.625 -2.667 -0.239; H 3.224 0.611 -2.125; H 1.836 -0.429 -2.505; H 1.419 2.387 -3.050; H -0.073 2.492 -2.077; H 0.240 1.057 -3.065; H 2.426 1.723 0.418; H 1.197 2.886 -0.101; H 2.738 2.761 -0.990"}}, {"species": "H2O", "name": "water", "formula": "H2O", "smiles": "O", "spin": "singlet"}, {"species": "Fe(OH)(dmap)", "name": "(1-dimethylamino-2-propoxo)(hydroxo)iron", "formula": "C5H13FeNO2", "spin": "quintet", "⟨S²⟩_in_ωB97M-V": 6.013, "spins_tried": ["singlet", "triplet", "quintet"], "starts_relaxed": {"by the learned potential": 46, "by DFT, until clearly higher": 4}, "in_PBE0-D3(BJ)": {"bonds_to_the_centre": [{"ligand": "OH", "count": 1, "distances_Å": {"Fe–O": 1.812}, "bond_order": 0.61, "relaxed_force_constant_N_per_m": 305, "ligand's_intrinsic_charge_e": -0.67}, {"ligand": "dmap", "count": 1, "binds": "by 2 of its 2 possible donor atoms", "distances_Å": {"Fe–O": 1.837, "Fe–N": 2.205}, "sum_of_those_bonds'_orders": 0.74, "ligand's_intrinsic_charge_e": -0.58}], "angles_degrees": {"N–Fe–O": [84, 106], "O–Fe–O": [170]}, "centre's_charge_e": {"intrinsic": 1.25, "Bader": 1.31}, "centre's_intrinsic_spin_population": 3.72, "dipole_moment_D": 2.83, "highest_filled_level_eV": -5.84, "orbital_gap_eV": 4.6, "zero_point_energy_kJ_per_mol": 485.8, "entropy_at_298_K_J_per_mol_K": 463, "strongest_harmonic_infrared_bands_[cm⁻¹,km/mol]": [[564, 131], [693, 181], [1174, 99], [2927, 62], [3004, 110]], "atoms_Å": "Fe 0.000 0.000 0.000; O -1.711 0.590 0.089; H -2.306 0.445 0.821; O 1.633 -0.830 0.131; C 2.616 -0.480 -0.788; C 3.500 -1.667 -1.117; C 1.969 0.065 -2.062; N 0.900 1.016 -1.737; C 1.436 2.302 -1.304; C -0.022 1.206 -2.849; H 3.262 0.308 -0.361; H 4.286 -1.398 -1.828; H 3.969 -2.040 -0.207; H 2.899 -2.473 -1.544; H 1.505 -0.772 -2.590; H 2.711 0.523 -2.733; H 0.615 2.956 -1.010; H 2.005 2.788 -2.108; H 2.096 2.165 -0.448; H -0.424 0.242 -3.159; H -0.852 1.834 -2.526; H 0.474 1.677 -3.708"}}, {"species": "Hdmap", "name": "1-dimethylamino-2-propanol", "formula": "C5H13NO", "smiles": "C[C@H](O)CN(C)C", "spin": "singlet"}], "notes_on_the_results": {"doubts": ["The methods disagree on the spin of Fe(dmap)2: the triplet is lower in ωB97M(2). Every value is for the quintet."]}, "run_times": ["search over shapes, conformers and spins, with the learned potential OrbMol-v2, 4 runs (3 to 39 atoms): 13 to 831 s each on 4 vCPUs (AMD EPYC).", "PBE0-D3(BJ) relaxations and vibrations, in the DFT code (39 atoms): 8,195 s on 16 vCPUs (Intel Xeon).", "single points in four functionals, with PBE0's charges and bond orders, in the DFT code, 4 runs (39 to 42 atoms): 997 to 1,581 s each on 16 vCPUs (AMD EPYC, Intel Xeon).", "PBE0-D3(BJ) relaxations and vibrations, in the DFT code (3 atoms): 7 s on 4 vCPUs (AMD EPYC).", "single points in four functionals, with PBE0's charges and bond orders, in the DFT code (3 atoms): 13 s on 4 vCPUs (AMD EPYC).", "PBE0-D3(BJ) relaxations and vibrations, in the DFT code, 2 runs (20 to 22 atoms): 37 to 1,412 s each on 8 vCPUs (AMD EPYC, Intel Xeon).", "single points in four functionals, with PBE0's charges and bond orders, in the DFT code, 2 runs (20 to 22 atoms): 79 to 736 s each on 8 vCPUs (AMD EPYC).", "search for the saddle point, with the learned potential OrbMol-v2 (42 atoms): 2,067 s on 4 vCPUs (AMD EPYC).", "PBE0-D3(BJ) saddle search and vibrations, in the DFT code (42 atoms): 1,453 s on 16 vCPUs (AMD EPYC)."]}